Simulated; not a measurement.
{"formula": "CeCoAl", "space_group": "C2/m", "property": "orbital make-up of the electronic states", "method": {"name": "r²SCAN, with Löwdin's projections of the states", "program": "our DFT code", "known_error": "In our tests on 61 crystals, our DFT code and VASP agreed within 0.05 eV on a centre and 1 point on a share nine times in ten, but another choice of orbitals often changes a share by 10 to 60% of itself, and typically moves a centre by 0.1 eV, or by 0.3 for an early metal's d and 0.7 for a metal's p."}, "notes": ["Our DFT code projects the states on free atoms' orbitals, made orthogonal by Löwdin's method, and our own script averages over energy, so counts and shares are approximate.", "A shell's centre is the mean energy of the middle 80% of its filled states, over all its element's atoms, and its marks are the means around their 10% and 90% points. Its count includes its share of the bonds, so a formally empty shell has one too.", "Energies are from the Fermi level, and states are counted down to −12 eV, or −17 for Ce 5d and Al 3p. A shell may have gaps between its marks, so its centre is a mean and needn't be a level. Weight in a distant band can pull a mark far out, and the centre too.", "Densities of states are of both spins, and are converged to about 5%, except beside narrow peaks and in dips. Those at the Fermi level are averaged over about 0.1 eV, so beside a steep edge they take in its tail.", "The rest of the states lies in shells that aren't named, such as most elements' outer s, or in no orbital, as between the atoms. Most metals' empty p shells aren't projected on, so their neighbours' counts and shares take in part of that weight.", "The d shell of Ce is wide enough to take in part of the neighbours' states, so its weight in the filled states and at the Fermi level can be too high.", "These states are calculated without spin–orbit coupling, which would split Ce 4f.", "The remaining notes are on the crystal's structure and ground state.", "r²SCAN leaves the 4f electron of trivalent Ce at the Fermi level, which can make an insulator a metal. A partly filled 4f shell has several states in r²SCAN, and a calculation can end in one that is up to 0.1 eV per atom above the lowest."], "caution": "The crystal's structure or ground state is in some doubt; see the notes after the results.", "values": {"filled_shells": {"Ce 5d": {"electrons_per_atom": 2.7, "centre_eV": -2.79, "lower_mark_eV": -5.3, "upper_mark_eV": -0.7}, "Ce 4f": {"electrons_per_atom": 1.1, "centre_eV": -1.6, "lower_mark_eV": -3.2, "upper_mark_eV": -0.3}, "Co 3d": {"electrons_per_atom": 7.9, "centre_eV": -2.54, "lower_mark_eV": -3.6, "upper_mark_eV": -1.3}, "Al 3p": {"electrons_per_atom": 2.1, "centre_eV": -2.5, "lower_mark_eV": -4.9, "upper_mark_eV": -0.7}}, "states_at_the_fermi_level_per_eV_per_atom": 0.71, "mean_states_per_eV_per_atom_in_ranges_from_the_fermi_level": {"−1.5 to 0 eV": 0.66, "−0.3 to 0 eV": 0.45, "0 to 0.3 eV": 2.05, "0 to 1.5 eV": 3.27}, "shares_at_the_fermi_level_percent": {"Ce 4f": 47, "Ce 5d": 23, "Co 3d": 18, "Al 3p": 7, "the rest": 5}, "states_at_the_fermi_level_per_eV_per_atom_of_its_element": {"Ce 5d": 0.49, "Ce 4f": 1.0, "Co 3d": 0.38, "Al 3p": 0.14}}, "structure": {"cell": {"a": 11.315, "b": 4.468, "c": 4.678, "beta": 110.86}, "sites": [["Ce", "4i", 0.1316, 0, 0.3602], ["Co", "4i", 0.1851, 0, 0.8419], ["Al", "4i", 0.4154, 0, 0.1689]], "relaxed_in": "r²SCAN", "starting_structure": "a calculated one from the Materials Project"}, "ground_state": {"method": "r²SCAN", "program": "our DFT code", "energy_above_hull_meV_per_atom": 0, "magnetic_order": "none"}, "notes_on_the_results": {"notes": ["Within 1.5 eV of the Fermi level the density of states, per eV and atom and averaged over about 0.1 eV, is highest (5.65) at +0.65 eV. It stays above half of that from +0.28 to +1.18 eV. Within 1.5 eV of the Fermi level it is lowest (0.42) at −0.30 eV.", "The remaining notes are on the crystal's structure and ground state.", "Learned potentials relaxed some other structures of this formula and put them higher, and DFT didn't calculate them, so one may still be lower."]}, "run_times": {"this_property": ["Our DFT code, r²SCAN single point with density of states (6 atoms, 648 k-points, 3,840-point k-mesh for the density of states): 24 s on 16 vCPUs (AMD EPYC)."]}}